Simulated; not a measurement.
{"property": "hyperfine couplings of a paramagnetic defect, as ESR and ENDOR would see them", "host": "polar orthorhombic HfO₂", "formula": "HfO2", "defect": "Lu on a site of Hf", "symbol": "Lu_Hf", "charge": 0, "spin_S": "1/2", "method": "Every coupling is calculated by DFT, and not measured, in the plane-wave PAW program VASP 6.6.1 (a patched build), with the tensors as in Szász, Hornos, Marsman and Gali (Phys. Rev. B 88, 075202). Each is under its method's name: the screened hybrid HSE06; DD-PBE0, an unscreened hybrid with a share of 1/ε∞ = 0.212 of exact exchange (with ε∞ from r²SCAN in our DFT code); the meta-GGA r²SCAN; or the GGA PBEsol. With less exact exchange a trapped carrier tends to spread further. The cell has 144 sites, on r²SCAN's lattice from our DFT code, with the Γ point alone, a cutoff of 400 eV and the PAW files Hf_sv, Lu and O. The starting structure and the spin came from an earlier search over sites, shapes and spins, in r²SCAN and HSE06 in our DFT code. HSE06 relaxed it at that spin, aiming at forces under 0.05 eV/Å. Each method was then made self-consistent at that one structure and spin, from HSE06's orbitals. The contact term includes VASP's perturbative term for the core's polarisation at O, which VASP finds with a GGA's potential in every method. It leaves out the frozen core's polarisation at Hf and Lu. No quadrupole coupling is given for Lu and Hf, as the field gradient there depends too much on the PAW file or on spin–orbit coupling. The calculation is scalar-relativistic, with no spin–orbit coupling, and so has no g shift and no orbital term. It has no vibrations either. Nuclear spins, moments and abundances are from EasySpin's table, after Stone (IAEA INDC(NDS)-0658 and 0650).", "lab_check": "For nuclei other than transition-metal guests' own, the method passed its check against 73 measured couplings of 45 centres: HSE06's median error in a coupling's size was 7%, with 65 within 30%. DD-PBE0's was 7%, r²SCAN's 10% and PBEsol's 19%. HSE06's median error in 16 measured quadrupole couplings' sizes was 8%, and 58 of 71 centres had the point group of their source's model. Signs weren't checked, and many of the measured values were read from abstracts or from others' tables. Another 8 measured centres have no finished calculation.", "known_error": "In tests in HSE06 on a few centres, the largest coupling of the atom with the most spin changed by up to 7% in a cell twice as large (5 centres, in SiC, AlN, Si₃N₄ and HfO₂), by up to 3% with a higher cutoff and finer grids (9 centres), and by under 1% when relaxed further (10). In the first two of those tests, weaker couplings changed by up to 11% and 6%. All of those were at the Γ point. For five more centres in smaller cells of InGaZnO₄, In₂O₃ and ZnO, three of them at a mean-value point, the higher cutoff and finer grids changed none by over 4%. In narrower gaps the spin reaches further, and the errors are larger: for Se⁺ in Si, in PBEsol, 512 sites on a mesh changed the nearest Si's coupling by about 20%, and a weaker one by over a factor of two. Each PAW file was tested on a few small radicals or free ions, against all-electron X2C in PySCF in the same functional, with the coupling's operator by our own code. Each isotope below has VASP's error in a for the worst test with s-like spin, and for the worst with pure p or d spin, whose a comes from polarisation alone, where there was such a test. Those errors are percentages of the all-electron HSE06 value, and a positive one lies on the side away from zero. With p or d spin, much of r²SCAN's and PBEsol's difference from HSE06 in a is this error in the core's treatment, so b and the atoms' spins compare the functionals more fairly. The field gradients weren't tested in that way. Quadrupole couplings of B, Zn, Ga, Ge and In may be somewhat off. Searching 61 defects again, with three times the random moves, found a lower state at 7 of their 183 stable charges (4%).", "definitions": "Couplings are for H = S·A·I, with the state's whole spin S, and include the sign of the isotope's magnetic moment. The isotropic part a is the contact term. The axial part b is half of the dipolar principal value of largest size, so an axial tensor has a + 2b along its axis and a − b across it. At g = 2, 28.0 MHz splits a line by 1 mT. Vzz is the electric field gradient's principal value of largest size, and η is |Vxx − Vyy|/|Vzz|. In the methods other than HSE06, b and Vzz are from the principal values whose axes lie nearest to HSE06's. An atom's spin is the net spin, in electrons, of all the space that is nearer to it than to any other atom, so a vacancy's is shared among its neighbours. The parts by angular momentum are those within its PAW sphere, which misses much of a diffuse orbital and can take in some of a neighbour's. Places are in Å from the defect's middle. They and the axes are in the Cartesian frame of the primitive cell below. A small v is a vacancy.", "notes": ["The search met a lower state, at this charge or another, in which the host had rearranged further or another defect had formed. That state wasn't taken as a start.", "The atom with the most spin lies 4.7 Å from the defect, so the defect's images in the next cells may have helped to set its place.", "In the search for starts this host's cell held electrons even around isovalent Zr, so a weakly held electron may be partly the host's own."], "structure_in_HSE06": {"in_words": "One Lu lies on a 7-fold site of Hf, with 7 O at 2.13 to 2.43 Å.", "atoms_as_element_x_y_z_spin": ["Lu 0.00 0.00 0.00 0.01", "O 0.84 1.80 -0.78 0.01", "O 1.43 -1.03 1.28 0.01", "O -0.61 1.05 1.89 0.00", "O -1.16 -1.38 -1.34 0.00", "O -1.29 -1.39 1.28 0.00", "O 1.60 -1.04 -1.33 0.00", "O -2.02 1.07 -0.81 0.42", "O -4.29 1.64 -0.75 0.52"]}, "spin_on_all_atoms_by_element": {"HSE06": {"Hf": -0.04, "Lu": 0.01, "O": 1.04}, "DD-PBE0": {"Hf": -0.04, "Lu": 0.01, "O": 1.03}, "r²SCAN": {"Hf": -0.04, "Lu": 0.01, "O": 1.03}, "PBEsol": {"Hf": -0.03, "Lu": 0.02, "O": 1.01}}, "isotopes": {"¹⁷⁵Lu": {"I": "7/2", "γ/2π_MHz/T": 4.862, "Q_barn": 3.49, "natural_abundance_percent": 97.41, "tests_on_radicals": {"with pure d spin": "none", "with s-like spin": {"all_electron_a_in_HSE06_MHz": 5765, "VASP's_error_percent": {"HSE06": 9, "r²SCAN": 11, "PBEsol": 10}}, "VASP's_error_in_b_in_HSE06_percent": 13}}, "¹⁷O": {"I": "5/2", "γ/2π_MHz/T": -5.774, "Q_barn": -0.0256, "natural_abundance_percent": 0.038, "tests_on_radicals": {"with s-like spin": {"all_electron_a_in_HSE06_MHz": -275, "VASP's_error_percent": {"HSE06": 3, "r²SCAN": 15, "PBEsol": 6}}, "with pure p spin": {"all_electron_a_in_HSE06_MHz": -58.8, "VASP's_error_percent": {"HSE06": 5, "r²SCAN": 69, "PBEsol": 19}}, "VASP's_error_in_b_in_HSE06_percent": 2}}, "¹⁷⁷Hf": {"I": "7/2", "γ/2π_MHz/T": 1.728, "Q_barn": 3.37, "natural_abundance_percent": 18.6, "tests_on_radicals": {"with pure d spin": "none", "with s-like spin": {"all_electron_a_in_HSE06_MHz": 511, "VASP's_error_percent": {"HSE06": 10, "r²SCAN": 10, "PBEsol": 12}}, "VASP's_error_in_b_in_HSE06_percent": -7}}}, "about_the_shells": "No symmetry was imposed on the runs. The approximate point group has those of the crystal's operations that keep the nearby atoms within 0.07 Å (0.2 Å in a flexible network, if its bonds match), and the main spins and their couplings within 15%, in HSE06 or on a mesh if one was run. Spins and tensors are averaged over it, since the supercell and its k-point often have less symmetry than the defect. Where they split like nuclei by more than that, the group found is too low. A shell is the nuclei of one element that lie about as far from the defect's middle and whose principal values match within about 5% of the largest, by symmetry or by chance. Its values are their mean, and its place, neighbours and axis are those of one of them. Only the defect's own atoms, those with the most spin and the most strongly coupled are given, and none that lies nearly as close to the defect's image in the next cell. The values are for one frozen structure, whose spin can be gathered on fewer atoms than ESR finds. A real centre that hops or tunnels between like distortions shows their average, and one on another of the host's sites may differ.", "approximate_point_group": "C1", "shells": [{"nucleus": "¹⁷⁵Lu", "count": 1, "role": "the defect's own", "place_Å": "0.00 0.00 0.00", "from_the_nearest_atom_with_the_most_spin_Å": 4.66, "neighbours": "7 O at 2.13 to 2.43 Å", "spin_on_each_atom": {"HSE06": 0.005, "DD-PBE0": 0.006, "r²SCAN": 0.014, "PBEsol": 0.017}, "spin_in_its_sphere_in_HSE06": {"p": 0.002, "d": 0.001, "f": 0.005}, "isotropic_a_MHz": {"HSE06": -1.79, "DD-PBE0": -2.51, "r²SCAN": 3.52, "PBEsol": -4.79}, "axial_b_MHz": {"HSE06": 9.03, "DD-PBE0": 9.24, "r²SCAN": 12.0, "PBEsol": 11.8}, "principal_values_in_HSE06_MHz": [16.3, -11.2, -10.4], "axis_of_b_in_HSE06": "0.80 -0.42 0.42"}, {"nucleus": "¹⁷O", "count": 1, "role": "the one with the most spin in HSE06", "place_Å": "-4.29 1.64 -0.75", "neighbours": "3 Hf at 2.12 to 2.24 Å and 1 O at 2.34 Å", "spin_on_each_atom": {"HSE06": 0.52, "DD-PBE0": 0.509, "r²SCAN": 0.462, "PBEsol": 0.401}, "spin_in_its_sphere_in_HSE06": {"s": 0.01, "p": 0.442}, "isotropic_a_MHz": {"HSE06": -52.8, "DD-PBE0": -48.4, "r²SCAN": -71.4, "PBEsol": -27.9}, "core's_part_of_a_in_HSE06_MHz": 71.3, "axial_b_MHz": {"HSE06": -82.9, "DD-PBE0": -81.2, "r²SCAN": -73.7, "PBEsol": -61.8}, "principal_values_in_HSE06_MHz": [-219, 30.8, 29.6], "axis_of_b_in_HSE06": "0.86 -0.45 -0.22", "quadrupole_coupling_eQVzz/h_MHz": {"HSE06": -8.01, "DD-PBE0": -7.8, "r²SCAN": -6.72, "PBEsol": -5.36}, "η_in_HSE06": 0.07}, {"nucleus": "¹⁷O", "count": 1, "place_Å": "-2.02 1.07 -0.81", "from_the_nearest_atom_with_the_most_spin_Å": 2.34, "neighbours": "2 Hf at 2.03 to 2.14 Å and 1 Lu at 2.43 Å", "spin_on_each_atom": {"HSE06": 0.422, "DD-PBE0": 0.419, "r²SCAN": 0.394, "PBEsol": 0.352}, "spin_in_its_sphere_in_HSE06": {"s": 0.008, "p": 0.36}, "isotropic_a_MHz": {"HSE06": -43.6, "DD-PBE0": -39.7, "r²SCAN": -58.8, "PBEsol": -22.9}, "core's_part_of_a_in_HSE06_MHz": 58.1, "axial_b_MHz": {"HSE06": -67.6, "DD-PBE0": -66.9, "r²SCAN": -62.8, "PBEsol": -54.1}, "principal_values_in_HSE06_MHz": [-179, 24.6, 23.4], "axis_of_b_in_HSE06": "1.00 0.06 -0.08", "quadrupole_coupling_eQVzz/h_MHz": {"HSE06": -7.18, "DD-PBE0": -7.1, "r²SCAN": -6.42, "PBEsol": -5.48}, "η_in_HSE06": 0.41}, {"nucleus": "¹⁷⁷Hf", "count": 1, "place_Å": "-2.63 2.82 0.03", "from_the_nearest_atom_with_the_most_spin_Å": 2.18, "neighbours": "7 O at 2.03 to 2.21 Å", "spin_on_each_atom": {"HSE06": -0.019, "DD-PBE0": -0.018, "r²SCAN": -0.016, "PBEsol": -0.011}, "spin_in_its_sphere_in_HSE06": {"s": -0.001, "p": -0.001, "d": -0.019}, "isotropic_a_MHz": {"HSE06": -23.4, "DD-PBE0": -22.3, "r²SCAN": -21.1, "PBEsol": -16.7}, "axial_b_MHz": {"HSE06": 0.75, "DD-PBE0": 0.7, "r²SCAN": 0.59, "PBEsol": 0.36}, "principal_values_in_HSE06_MHz": [-24.8, -23.4, -21.8]}, {"nucleus": "¹⁷O", "count": 1, "place_Å": "-6.95 1.02 -0.75", "from_the_nearest_atom_with_the_most_spin_Å": 2.72, "neighbours": "3 Hf at 2.05 to 2.15 Å", "spin_on_each_atom": {"HSE06": 0.032, "DD-PBE0": 0.035, "r²SCAN": 0.049, "PBEsol": 0.059}, "spin_in_its_sphere_in_HSE06": {"s": 0.001, "p": 0.029}, "isotropic_a_MHz": {"HSE06": -4.83, "DD-PBE0": -4.59, "r²SCAN": -7.56, "PBEsol": -3.75}, "core's_part_of_a_in_HSE06_MHz": 4.83, "axial_b_MHz": {"HSE06": -5.83, "DD-PBE0": -6.17, "r²SCAN": -8.24, "PBEsol": -9.46}, "principal_values_in_HSE06_MHz": [-16.5, 1.09, 0.9], "axis_of_b_in_HSE06": "0.88 0.45 -0.14", "quadrupole_coupling_eQVzz/h_MHz": {"HSE06": 1.15, "DD-PBE0": 1.08, "r²SCAN": 0.91, "PBEsol": 0.85}, "η_in_HSE06": 0.63}, {"nucleus": "¹⁷⁷Hf", "count": 1, "place_Å": "-5.29 -0.08 -0.01", "from_the_nearest_atom_with_the_most_spin_Å": 2.12, "neighbours": "7 O at 2.09 to 2.22 Å", "spin_on_each_atom": {"HSE06": -0.007, "DD-PBE0": -0.007, "r²SCAN": -0.008, "PBEsol": -0.006}, "spin_in_its_sphere_in_HSE06": {"p": -0.001, "d": -0.007}, "isotropic_a_MHz": {"HSE06": -15.2, "DD-PBE0": -14.6, "r²SCAN": -15.1, "PBEsol": -12.2}, "axial_b_MHz": {"HSE06": -0.48, "DD-PBE0": -0.45, "r²SCAN": -0.41, "PBEsol": -0.31}, "principal_values_in_HSE06_MHz": [-16.1, -14.8, -14.6], "axis_of_b_in_HSE06": "0.59 0.71 -0.38"}, {"nucleus": "¹⁷⁷Hf", "count": 1, "place_Å": "-2.35 -0.03 -2.61", "from_the_nearest_atom_with_the_most_spin_Å": 3.17, "neighbours": "7 O at 2.05 to 2.20 Å", "spin_on_each_atom": {"HSE06": -0.006, "DD-PBE0": -0.006, "r²SCAN": -0.006, "PBEsol": -0.004}, "spin_in_its_sphere_in_HSE06": {"d": -0.006}, "isotropic_a_MHz": {"HSE06": -8.09, "DD-PBE0": -7.75, "r²SCAN": -8.02, "PBEsol": -6.72}, "axial_b_MHz": {"HSE06": -0.26, "DD-PBE0": -0.25, "r²SCAN": -0.22, "PBEsol": -0.16}, "principal_values_in_HSE06_MHz": [-8.6, -8.0, -7.67], "axis_of_b_in_HSE06": "0.76 0.48 0.43"}, {"nucleus": "¹⁷⁷Hf", "count": 1, "place_Å": "-4.92 2.72 -2.61", "from_the_nearest_atom_with_the_most_spin_Å": 2.24, "neighbours": "7 O at 2.03 to 2.24 Å", "spin_on_each_atom": {"HSE06": -0.004, "DD-PBE0": -0.004, "r²SCAN": -0.004, "PBEsol": -0.003}, "spin_in_its_sphere_in_HSE06": {"d": -0.004}, "isotropic_a_MHz": {"HSE06": -7.94, "DD-PBE0": -7.63, "r²SCAN": -8.22, "PBEsol": -6.58}, "axial_b_MHz": {"HSE06": 0.39, "DD-PBE0": 0.41, "r²SCAN": 0.4, "PBEsol": 0.48}, "principal_values_in_HSE06_MHz": [-8.53, -8.12, -7.16], "axis_of_b_in_HSE06": "0.08 -0.57 0.82"}], "agreement_between_methods": {"about": "Each is against HSE06. The overlap is 1 − Σ|s − s′|/Σ(|s| + |s′|) over all atoms, and is 1 where their spins are the same. The counts and the mean are over the shells above that have a principal value of 5 MHz or more in HSE06, and the mean is of the changes' sizes, in the principal value whose axis lies nearest to that of HSE06's largest. DD-PBE0 has nearly HSE06's share of exact exchange in this host, so their agreement is little test.", "DD-PBE0": {"overlap_of_the_atoms'_spins": 0.99, "shells_with_the_same_sign_of_a": "8 of 8", "same_strongest_shell": true, "mean_change_in_the_largest_principal_value_percent": 3}, "r²SCAN": {"overlap_of_the_atoms'_spins": 0.92, "shells_with_the_same_sign_of_a": "7 of 8", "same_strongest_shell": true, "mean_change_in_the_largest_principal_value_percent": 17}, "PBEsol": {"overlap_of_the_atoms'_spins": 0.82, "shells_with_the_same_sign_of_a": "8 of 8", "same_strongest_shell": true, "mean_change_in_the_largest_principal_value_percent": 24}}, "host_crystal": {"space_group": "Pca2_1", "primitive_cell_Å": ["0.0000 5.0301 0.0000", "0.0000 0.0000 5.0588", "5.2461 0.0000 0.0000"], "supercell_matrix": [[-2, 1, -1], [1, -2, -1], [-1, -2, 1]], "nearest_image_Å": 12.4}, "run_times": ["a rough start in PBEsol or PBEsol+U, an HSE06 relaxation, and the couplings in HSE06 and then in the three other methods, in VASP (144 atoms): 7,185 s on 16 vCPUs (AMD EPYC)."]}